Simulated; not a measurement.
{"formula": "CsKZrS3", "space_group": "C2/c", "property": "band gap", "method": {"name": "HSE06, without phonons or spin–orbit coupling, but for the values that name the coupling", "program": "dft", "known_error": "In our tests on 150 semiconductors to which it gave 1 to 4 eV, HSE06 missed the measured gap by 0.3 eV on average, and was up to about 1 eV too narrow in ionic ones."}, "notes": ["HSE06's band edges were sought on its k-mesh, at points where the ground state's bands lie at or near their edges, and where its own levels pointed to a narrower gap. So a place that symmetry doesn't fix is usually taken from those bands, and is only rough.", "Coordinates of k are in the reciprocal axes of the conventional cell."], "values": {"band_gap_eV": 3.0, "gap_type": "indirect", "valence_top_at": "Γ", "conduction_bottom_at": "near k = (0.22, 1, 0.28)", "least_direct_gap_eV": 3.12, "least_direct_gap_at": "zone-boundary point k = (0, 1, 0)", "band_gap_with_spin_orbit_eV": 3.0}, "structure": {"cell": {"a": 7.427, "b": 14.812, "c": 6.937, "beta": 102.75}, "sites": [["Cs", "4e", 0, 0.2561, 0.25], ["K", "4e", 0, 0.5879, 0.25], ["Zr", "4e", 0, 0.9522, 0.25], ["S", "4e", 0, 0.792, 0.25], ["S", "8f", 0.2179, 0.0408, 0.5029]], "relaxed_in": "r²SCAN+rVV10", "starting_structure": "a calculated one from the Alexandria database"}, "ground_state": {"method": "r²SCAN+rVV10", "program": "dft", "energy_above_hull_meV_per_atom": 22, "band_gap_eV": 2.39, "magnetic_order": "none"}, "notes_on_the_results": {"notes": ["Spin–orbit coupling doesn't change the gap in r²SCAN on this structure, and so is taken not to change HSE06's."]}, "run_times": {"this_property": ["HSE06 single point with band energies (12 atoms, 24 k-points, bands at 4 k-points): 15 s on 16 vCPUs (AMD EPYC).", "r²SCAN single point, 2 runs (12 atoms): 10 s (24 k-points) and 27 s (120 k-points) on 4 vCPUs (Intel Xeon).", "r²SCAN single point with band energies (12 atoms, 24 k-points, bands at 82 k-points): 7 s on 16 vCPUs (AMD EPYC).", "r²SCAN single point with band energies (12 atoms, 24 k-points, bands at 40 k-points): 24 s on 4 vCPUs (Intel Xeon).", "r²SCAN+SOC single point with band energies (12 atoms, 24 k-points, with a search for the band edges over many further k-points): 9 s on 16 vCPUs (AMD EPYC).", "Together these used 12 vCPU-minutes.", "Of these, the runs added for a study of the band edges with spin–orbit coupling (methods run: r²SCAN, r²SCAN+SOC) used 8.3 vCPU-minutes.", "A calculation may also rest on runs that weren't added for it."]}}